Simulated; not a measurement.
{"film": "amorphous In–Ga–Zn oxide (In:Ga:Zn = 1:2:1)", "defect": "an oxygen vacancy", "method": "Plane-wave PAW DFT in VASP 6.6.1, with the potentials In_d, Ga_d_GW, Zn, O and H, at 450 eV, in a periodic amorphous cell of about 72 metal atoms, made self-consistent at the one k-point (¼, ¼, ¼). Each run begins with a rough one in PBEsol, which in a charged cell gives a BRMIX warning, as it starts from neutral atoms. Every run is a single point at a structure that r²SCAN relaxed in our DFT code, in a cell that a learned potential had quenched. A defect's structure is a minimum from a search about one site. It needn't be the lowest there, nor its charge the stable one. The cell has one defect for about 100 O, and a uniform background cancels any charge. Its O are matched to the perfect film's by the least movement, which also names any vacant site, and a distance from the defect is from the nearest of that site and its H. r²SCAN and LAK are meta-GGAs, and HSE06 is a screened hybrid. A shift is a core electron's binding energy, as XPS sees it, less its element's mean in the perfect cell. An initial-state shift has no hole, and is that of the depth of r²SCAN's 1s level, for the metals too. A shift with the hole comes from the cost in total energy of taking an electron from one atom's O 1s, In 3d, Ga 2p or Zn 2p shell and out of the cell, while the valence electrons relax, without spin, and the atoms and the other core electrons are held. That cost less the 1s level's depth is set against its mean over eight O, or two atoms of that metal, drawn at random from the perfect cell, and the difference is added to the initial-state shift. A defect's cell is aligned with the perfect one on the levels of the half of the atoms that lie furthest from the defect. The atoms described are any hydroxyl's O, the nearest metal to any H on metal and, where electrons are trapped, the nearby metal or pair of metals whose spheres gain most s electrons in r²SCAN. Beside an H, those must also match the metals that hold the electrons in our DFT code. If that leaves no O or no metal, the most changed one is added, which is that within 4 Å whose 1s level the defect moves most, up or down. In, Ga and Zn count as bonded to O within 2.65, 2.35 and 2.5 Å, and to H within 2.45, 2.2 and 2.25, and H to O within 1.3.", "film's_making": "The film is modelled by 8 cubic, periodic and stoichiometric cells of 171 atoms, with no surface and no hydrogen of their own. A learned potential cooled each from a melt, at 10 K/ps from 1,900 to 700 K, at no pressure. r²SCAN relaxed the cells to zero pressure, though a cube keeps a shear stress of about 1 GPa, and aged them: it put a vacancy (neutral, and +2) or a proton at each O, or a hydride beside each metal atom, relaxed, undid that and relaxed again, and kept any form that was over 0.04 eV lower with no O–O or metal–metal bond. A wider search can still find lower ones. A sputtered or ALD film isn't made so, and its structure may differ.", "known_errors": "An initial-state shift can have the wrong sign beside a defect: in our first 450 or so defects, r²SCAN's hole added 0.4 to 1.0 eV at a hydroxyl, and took 0.3 to 1.0 eV from a metal with trapped electrons, 0.2 ± 0.1 from a hydride's metal and 0.1 ± 0.2 from an O beside a vacancy. Beside a charged defect that was alone, with no free carriers, the shifts would be roughly 0.2 eV higher for each positive charge and lower for each negative one, which can be 100% of them, and that isn't added. The few drawn atoms leave the zero of the shifts with a hole unsure by about 0.04 eV, or 8% of a shift of 0.5 eV. In five defects' cells, a cutoff of 600 eV or four k-points moved r²SCAN's shifts by at most 0.01 eV, or 2% of their mean size. Between gases, such shifts were within about 5% of those of PySCF with all electrons, though each metal had only two or three gases. No larger cell was tried, and no second code has repeated a film.", "lab_check": "Against hydroxyls' measured O 1s shifts in eight crystalline hydroxides and oxyhydroxides, r²SCAN's were 14% (0.16 eV) off on average, mostly too small, which passes our bar of 25%. LAK's and HSE06's were 12% off. In amorphous InGaZnO₄, ZnGa₂O₄ and ZnAl₂O₄, seven separations of O 1s from a metal's line, less the same in that metal's own oxide, were 92% (0.23 eV) off in r²SCAN, which misses that bar, though the sources themselves scatter by 0.1 to 0.3 eV. The shifts of metal–metal bonds in GaSe and InSe had the right sign and were 33% too small, but are too few for a test. No shift at a vacancy or a hydride was checked.", "series": "XPS shifts: oxygen vacancies in amorphous In–Ga–Zn oxide (In:Ga:Zn = 1:2:1)", "cell": {"name": "cell 8, site 91", "atoms_with_no_defect": "In18 Ga36 Zn18 O99", "side_Å": 12.93, "film's_density_g/cm³": 5.66}, "charge": "0", "metals_about_the_vacant_site_in_the_perfect_film": "InZn2", "atoms_within_4_Å_of_the_defect_or_described_below,_by_their_numbers_in_this_cell,_xyz_in_Å": "the vacant site: 0.00 0.00 0.00; Zn 56: -0.39 1.13 1.02; In 6: 1.45 -0.76 0.08; Zn 55: -1.23 -0.57 -1.27; O 111: 0.46 -1.57 -1.78; O 74: -2.26 0.98 -0.58; O 133: -0.09 0.32 2.88; O 79: 0.09 2.94 0.38; O 126: 1.70 1.66 -2.05; O 76: 2.26 -1.56 2.04; O 102: -0.66 -2.73 1.99; O 136: 3.29 -0.29 -0.97; Ga 51: 1.32 3.03 -0.96; O 154: -2.11 1.75 2.19; O 93: -2.91 -0.70 1.96; O 152: -1.38 -0.11 -3.32; Ga 37: -3.36 0.91 1.02; O 96: -2.65 -2.02 -1.71; O 90: 2.52 -2.88 -0.43; In 15: 0.57 -1.73 3.40; Ga 53: -1.94 0.10 3.36", "atoms": [{"line": "O 1s of atom 74", "is": "the most changed O within 4 Å", "neighbours_(and_how_many_O_each_metal_has)": "Ga at 1.94 Å (5 O), Ga at 1.98 Å (5 O), Zn at 1.99 Å (4 O), Zn at 2.48 Å (4 O)", "from_the_defect_Å": 2.53, "in_the_perfect_film": "Ga at 1.89 Å (5 O), Ga at 1.89 Å (5 O), Zn at 1.98 Å (4 O)", "moved_from_there_Å": 0.38, "initial-state_shift_in_r²SCAN_eV": -0.01, "of_which_the_change_from_the_perfect_film_eV": 0.38, "shift_with_the_hole_eV": {"r²SCAN": -0.25, "LAK": -0.3, "HSE06": -0.26}}, {"line": "In 3d of atom 6", "is": "a metal with a share of the trapped electrons", "neighbours": "O at 2.17, 2.26, 2.27 and 2.43 Å; nearest metal Zn at 2.80 Å", "from_the_defect_Å": 1.64, "in_the_perfect_film": "O at 1.99, 2.10, 2.14, 2.20 and 2.30 Å; nearest metal Ga at 3.10 Å", "moved_from_there_Å": 0.45, "s_electrons_gained_in_r²SCAN": 0.15, "initial-state_shift_in_r²SCAN_eV": 0.41, "of_which_the_change_from_the_perfect_film_eV": 0.1, "shift_with_the_hole_eV": {"r²SCAN": -0.21, "LAK": -0.2, "HSE06": -0.27}}], "other_atoms_within_4_Å": {"columns": "the atom (and its neighbours), its distance from the defect in Å, its initial-state shift in r²SCAN, and the change in that from the perfect film, in eV", "rows": ["Zn 56 (4 O) 1.57 0.74 0.74", "Zn 55 (4 O) 1.86 0.49 0.57", "O 111 (In2GaZn, was In2Ga2) 2.42 -0.21 -0.32", "O 133 (In2GaZn) 2.90 0.03 0.01", "O 79 (Ga2Zn) 2.96 0.70 -0.03", "O 126 (Ga2) 3.14 0.12 -0.10", "O 76 (In3Zn) 3.42 -0.02 -0.31", "O 102 (InGaZn) 3.44 -0.60 0.07", "O 136 (In3Ga) 3.44 0.40 0.20", "Ga 51 (4 O) 3.45 0.39 -0.10", "O 154 (InGa2Zn) 3.51 0.04 -0.17", "O 93 (Ga3) 3.58 0.06 -0.03", "O 152 (InGa2Zn) 3.60 0.46 -0.12", "Ga 37 (5 O) 3.63 -0.28 0.10", "O 96 (InGaZn2) 3.74 0.28 0.09", "O 90 (In3Ga) 3.85 0.05 -0.18", "In 15 (6 O) 3.86 -0.47 -0.04", "Ga 53 (5 O) 3.88 -0.13 -0.05"]}, "initial-state_shifts_in_r²SCAN_of_the_cell's_98_O": {"mean_change_from_the_perfect_film_of_the_13_within_4_Å_eV": -0.04, "greatest_eV": {"here": 0.97, "at_the_same_sites_in_the_perfect_film": 0.93}, "number_over_+0.8_eV": {"here": 3, "at_the_same_sites_in_the_perfect_film": 1}}, "mean_seconds_for_one_hole_on_16_vCPUs,_with_the_last_two_starting_from_r²SCAN's_orbitals": {"the start in PBEsol": 298, "r²SCAN": 530, "LAK": 660, "HSE06": 3258}, "run_times": ["r²SCAN ground state, with core levels and field gradients, in VASP, 2 runs (170 to 171 atoms): 664 to 720 s each on 16 vCPUs (Intel Xeon).", "single points with a core hole in r²SCAN, then LAK, then HSE06, in VASP, 2 runs (170 atoms): 4,518 to 4,976 s each on 16 vCPUs (AMD EPYC).", "LAK ground state, with core levels and field gradients, in VASP (170 atoms): 875 s on 16 vCPUs (AMD EPYC).", "HSE06 ground state, with core levels and field gradients, in VASP (170 atoms): 3,354 s on 16 vCPUs (AMD EPYC)."]}